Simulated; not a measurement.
{"formula": "Sc3Rh3Ge2Si", "space_group": "P-62m", "property": "optical response and colour of a metal", "method": {"name": "r²SCAN", "program": "dft", "known_error": "In our tests on 21 metals, its reflectance near 633 nm missed the measured one by 4 percentage points in the median, but by 19 to 28 in copper, TiN and AuAl₂, and in an earlier test by 38 in VN."}, "notes": ["The spectrum is that of independent particles, without local fields or spin–orbit coupling. The free electrons' damping isn't calculated, but taken as 0.1 eV. The transitions between bands are smeared by 0.1 eV, and their lifetimes, which would smooth peaks and dips, are left out.", "A reflectance is a flat surface's at normal incidence, and the colour is that of its mirror reflection in daylight. They and ε are means over polarisations. The film is free-standing and has that mean ε, and the sunlight is AM1.5G. The sphere is far smaller than the wavelength, and a value for a range is a mean over photon energy. The dip is the lowest clear local minimum from 390 to 750 nm, and its place is only rough.", "The lowest plasmon is taken as the first energy at which ε₁ rises through zero with an ε₂ under 2, or under 5 if that zero is sharp. The strongest peak of energy loss can lie far higher."], "caution": "Some of these results are doubtful; see the notes after them.", "structure": {"cell": {"a": 6.683, "c": 3.74}, "sites": [["Sc", "3f", 0.4143, 0, 0], ["Rh", "3g", 0.761, 0, 0.5], ["Ge", "2d", "1/3", "2/3", 0.5], ["Si", "1a", 0, 0, 0]], "relaxed_in": "r²SCAN", "starting_structure": "a guess, made by putting other elements into another crystal's structure, and relaxing or resizing it with learned potentials"}, "values": {"unscreened_plasma_energy_of_free_electrons_eV": 4.22, "least_unscreened_plasma_energy_over_polarisations_eV": 1.57, "polarisation_of_plasmon_and_onset": "along c", "lowest_plasmon_eV": 7.66, "interband_onset_eV": null, "reflectance_percent": {"450 nm": 46, "550 nm": 43, "633 nm": 48, "650 nm": 49}, "permittivity_at_633_nm": {"ε1": 4.3, "ε2": 12}, "dip_in_reflectance": {"wavelength_nm": 500, "reflectance_percent": 42}, "interband_ε2": {"0.5 eV": 18, "0.75 eV": 14, "1 eV": 19, "1.25 eV": 24, "1.5 eV": 22, "2 eV": 12, "3 eV": 20, "5 eV": 8.9}, "colour_CIELAB": {"L*": 72, "a*": 5, "b*": -2, "C*": 5}, "sunlight_absorbed_by_an_opaque_piece_percent": 44, "daylight_through_a_10_nm_film_percent": 32, "width_of_hyperbolic_range_eV": 0.62, "absorption_of_a_small_sphere_in_water_um2_per_um3": {"400 to 700 nm": 15, "700 to 1350 nm": 4.9}, "mean_interband_ε2_from_800_to_2500_nm": 20}, "ground_state": {"method": "r²SCAN", "program": "dft", "energy_above_hull_meV_per_atom": 0, "magnetic_order": "none"}, "notes_on_the_results": {"notes": ["The free electrons' plasma energy is 4.22 eV (1.6 across c and 7.0 along c). The plasmon is given for light polarised along c, where the crystal conducts best. That polarisation's ε₁ first rises through zero at 2.32 eV, but with an ε₂ of 6.0 that is too damped to count as a plasmon. The lowest zero that is sharp, or has little loss, is the plasmon at 7.66 eV. By axis, the lowest plasmons are: none under 8 eV (a zero at 0.29 eV is too damped) across c and 7.66 eV (a zero at 2.32 eV is too damped) along c.", "Up to 8 eV, the mean ε₂ of the transitions between bands has local peaks of 25 at 1.3 eV and 20 at 2.9 eV. For light polarised along c, the ε₂ of the transitions between bands is already over 1 at 0.3 eV, the lowest energy that is looked at, so no onset is given. A clear window, in which it stays under 1 just above the plasmon, is looked for only where the plasmon lies under 5 eV.", "At 633 nm, by axis, ε is 9.2 + 15i across c and −5.5 + 7.1i along c. Depending on the polarisation, it reflects 43% across c and 58% along c, a contrast of 15 points.", "Between 0.5 and 5 eV, a small sphere of it in water absorbs with its most prominent peak at 4.07 eV, where its cross-section for each volume is 45 μm² per μm³ and ε is −1.5 + 7.2i for the polarisation that absorbs most. By 5 eV that cross-section has risen further, to 55. The sphere's plasmon needs ε₁ near −3.5 and a small ε₂.", "From 0.48 eV to 1.10 eV the crystal is hyperbolic: ε₁ is negative for one polarisation and positive for another, and in both larger in size than ε₂. The loss matters least at 0.76 eV, where ε is 28 + 16i across c and −76 + 23i along c. Its lower end is set by the positive ε₁, and just beyond it ε is 17 + 18i across c. Its upper end is set by the positive ε₁, and just beyond it ε is 29 + 30i across c.", "Its free electrons move almost only along one direction. Such a metal often opens a gap by a Peierls distortion, which needs a larger cell or less symmetry than the relaxation allows."]}, "run_times": {"this_property": ["r²SCAN single point with independent-particle optics (9 atoms, 588 k-points, 135 bands, k·p interpolation between the k-points): 1.8 min on 4 vCPUs (AMD EPYC)."]}}